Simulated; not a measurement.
{"material": "Al₃Sc(111) on W₂B(101) (CuAl₂ structure)", "family": "metal films on borides", "design": {"metal": "Al3Sc(111)", "substrate": "W2B(101)"}, "interface": "Al₃Sc(111) on W₂B(101) (CuAl₂ structure)", "metal_structure": "L1₂", "model": "A clean film on a clean face, at 0 K. It is strained to a common cell with at least six of its atoms to a layer, and never to a smaller one or a multiple of that, even where the two lattices match, so it usually meets the face at many different sites. The work of adhesion is the work to part them, or twice the metal's surface energy if that is less. The contact angle follows from it by the Young–Dupré equation.", "method": "r²SCAN+rVV10 with PAW at 450 eV, in the DFT code. The learned potential PET-MAD searched for the face's reconstruction and the film's placing, and DFT relaxed the lowest that it found, with the ceramic's lower half held and the film's outer layers rigid. There is no dipole correction. Each material's crystal and surface energy, and an insulator's band edges, were calculated once beforehand, and aren't among this design's timed runs.", "check_against_measurements": {"summary": "The work of adhesion was compared with published wetting, mostly read at second hand (Samsonov 1973, Passerone 2006 and 2007, and others). Nearly all is of liquid drops, whose works were divided by 0.78, the median ratio of the liquids' measured tensions to the calculated surface energies. On 18 pairs, changes were 1.21 J/m² off, against 1.36 for predicting none. All 18 were calculated to wet fully, though 13 were measured at over 90°, perhaps on oxidised faces. Each value is then twice the metal's surface energy, whatever the substrate. With one disputed pair, Cu on TiB₂, the method is no better than predicting no change. The height is unchecked. Those pairs are all on TiB₂, ZrB₂ and HfB₂, so the other borides are unchecked, as are films of Sb, Bi and compounds.", "properties": {"work of adhesion": {"bar": "missed, with an error in a change of 1.21 J/m² where at most 0.45 was allowed, and 55% of signs right where 80% were needed", "least_change_taken_as_resolved": "1.3 J/m²"}}}, "warnings": ["The film is perfectly ordered, and none of its elements is let gather at a face. Its contact angle is only formal."], "caution": "Some of these results are doubtful; see the notes after them.", "work_of_adhesion_J_per_m2": 3.0, "work_to_part_J_per_m2": 3.85, "work_to_part_before_sides_relax_J_per_m2": 4.76, "work_to_part_by_PET_MAD_J_per_m2": 3.39, "given_back_as_sides_relax_J_per_m2": {"film": 0.63, "ceramic": 0.28}, "contact_angle_degrees": 0, "metal_surface_energy_J_per_m2": 1.5, "ceramic_surface_energy_mean_of_both_faces_J_per_m2": 3.9, "first_layer_above_highest_ceramic_atom_angstrom": 1.87, "first_layer_to_nearest_ceramic_atom": {"Al–W": {"least_angstrom": 2.54, "mean_angstrom": 2.64, "film_atoms": 15, "film_atoms_near_the_least": 15, "near_means_within_angstrom": 0.35}, "Al–B": {"least_angstrom": 2.22, "mean_angstrom": 2.91, "film_atoms": 15, "film_atoms_near_the_least": 6, "near_means_within_angstrom": 0.35}, "Sc–W": {"least_angstrom": 2.61, "mean_angstrom": 2.77, "film_atoms": 5, "film_atoms_near_the_least": 5, "near_means_within_angstrom": 0.35}, "Sc–B": {"least_angstrom": 2.54, "mean_angstrom": 2.83, "film_atoms": 5, "film_atoms_near_the_least": 3, "near_means_within_angstrom": 0.35}}, "in_the_top_angstrom_of_a_cell_of_the_bare_face": "2 W and 1 B", "area_angstrom2": 141.9, "film_principal_strains": [0.0234, -0.0378], "angle_as_laid_between_film_shortest_in_plane_bond_and_face_shortest_repeat_degrees": 8.7, "k_mesh": [5, 1, 1], "crystals": ["W₂B is indexed in I4/mcm, with a = 5.551 Å, c = 4.748 Å, as DFT relaxed it. It started from the Crystallography Open Database's entry 1511333, which PET-MAD relaxed first.", "Al₃Sc is indexed in Pm-3m, with a = 4.079 Å, as DFT relaxed it. It started from the Materials Project's entry mp-2121, which PET-MAD relaxed first."], "structure_relaxed_by_PET_MAD": {"cell_angstrom": [[3.358, 4.42, 0.0], [-22.035, 13.259, 0.0], [0.0, 0.0, 29.623]], "elements": ["W", "W", "W", "W", "W", "W", "W", "B", "B", "B", "B", "B", "B", "B", "W", "W", "W", "W", "W", "W", "W", "W", "W", "W", "W", "W", "W", "W", "B", "B", "B", "B", "B", "B", "B", "W", "W", "W", "W", "W", "W", "W", "W", "W", "W", "W", "W", "W", "W", "B", "B", "B", "B", "B", "B", "B", "W", "W", "W", "W", "W", "W", "W", "W", "W", "W", "W", "W", "W", "W", "B", "B", "B", "B", "B", "B", "B", "W", "W", "W", "W", "W", "W", "W", "W", "W", "W", "W", "W", "W", "W", "B", "B", "B", "B", "B", "B", "B", "W", "W", "W", "W", "W", "W", "W", "W", "W", "W", "W", "W", "W", "W", "B", "B", "B", "B", "B", "B", "B", "W", "W", "W", "W", "W", "W", "W", "Al", "Al", "Al", "Al", "Al", "Al", "Al", "Al", "Al", "Al", "Al", "Al", "Al", "Al", "Al", "Sc", "Sc", "Sc", "Sc", "Sc", "Al", "Al", "Al", "Al", "Al", "Al", "Al", "Al", "Al", "Al", "Al", "Al", "Al", "Al", "Al", "Sc", "Sc", "Sc", "Sc", "Sc", "Al", "Al", "Al", "Al", "Al", "Al", "Al", "Al", "Al", "Al", "Al", "Al", "Al", "Al", "Al", "Sc", "Sc", "Sc", "Sc", "Sc", "Al", "Al", "Al", "Al", "Al", "Al", "Al", "Al", "Al", "Al", "Al", "Al", "Al", "Al", "Al", "Sc", "Sc", "Sc", "Sc", "Sc"], "positions_angstrom": [[-18.3, 12.673, 5.5], [-12.484, 8.253, 5.5], [-13.713, 12.673, 5.5], [-3.309, 8.253, 5.5], [-7.897, 8.253, 5.5], [2.507, 3.834, 5.5], [-2.08, 3.834, 5.5], [-17.158, 16.54, 5.567], [-11.342, 12.121, 5.567], [-15.929, 12.121, 5.567], [-5.526, 7.701, 5.567], [-10.113, 7.701, 5.567], [0.29, 3.282, 5.567], [-4.297, 3.282, 5.567], [-16.079, 14.427, 5.92], [-10.263, 10.007, 5.92], [-14.85, 10.007, 5.92], [-4.447, 5.588, 5.92], [-9.034, 5.588, 5.92], [-20.666, 14.427, 5.92], [0.141, 5.588, 5.92], [-17.131, 10.713, 7.037], [-7.956, 10.713, 7.037], [-12.544, 10.713, 7.037], [-2.14, 6.293, 7.037], [-6.728, 6.293, 7.037], [-18.36, 15.132, 7.037], [-0.912, 1.873, 7.037], [-18.413, 17.501, 7.468], [-12.597, 13.082, 7.468], [-17.184, 13.082, 7.468], [-6.781, 8.662, 7.468], [-11.368, 8.662, 7.468], [-0.965, 4.243, 7.468], [-5.552, 4.243, 7.468], [-19.466, 12.485, 7.722], [-10.292, 12.485, 7.722], [-14.879, 12.485, 7.722], [-4.476, 8.066, 7.722], [-9.063, 8.066, 7.722], [1.34, 3.646, 7.722], [-3.247, 3.646, 7.722], [-16.095, 14.541, 8.917], [-10.279, 10.122, 8.917], [-14.866, 10.122, 8.917], [-4.463, 5.702, 8.917], [-9.05, 5.702, 8.917], [-20.682, 14.541, 8.917], [0.125, 5.702, 8.917], [-13.803, 13.975, 9.205], [-7.987, 9.555, 9.205], [-12.574, 9.555, 9.205], [-2.171, 5.136, 9.205], [-6.758, 5.136, 9.205], [-18.39, 13.975, 9.205], [-0.942, 0.716, 9.205], [-17.238, 11.915, 9.494], [-11.422, 7.495, 9.494], [-12.65, 11.915, 9.494], [-2.247, 7.495, 9.494], [-6.834, 7.495, 9.494], [-18.466, 16.334, 9.494], [-1.018, 3.076, 9.494], [-19.543, 12.53, 10.762], [-10.347, 12.52, 10.738], [-14.953, 12.516, 10.736], [-4.564, 8.115, 10.746], [-9.117, 8.115, 10.783], [1.268, 3.686, 10.751], [-3.326, 3.68, 10.714], [-14.996, 14.869, 10.989], [-9.161, 10.455, 11.028], [-13.746, 10.437, 10.957], [-3.376, 6.016, 10.94], [-7.955, 6.036, 11.027], [-19.59, 14.877, 11.009], [-2.138, 1.608, 10.986], [-17.307, 14.345, 11.337], [-11.444, 9.901, 11.32], [-16.06, 9.92, 11.319], [-5.693, 5.509, 11.315], [-6.88, 9.922, 11.358], [0.146, 1.064, 11.34], [-1.088, 5.482, 11.313], [-17.333, 11.97, 12.528], [-11.466, 7.555, 12.543], [-12.714, 11.951, 12.469], [-2.382, 7.539, 12.426], [-6.939, 7.552, 12.56], [-18.576, 16.384, 12.565], [-1.114, 3.124, 12.494], [-16.326, 15.847, 12.935], [-10.438, 11.443, 12.883], [-15.052, 11.439, 12.906], [-4.709, 6.995, 12.87], [-9.27, 7.02, 13.012], [1.132, 2.596, 12.924], [-3.503, 2.583, 12.846], [-15.097, 13.764, 13.103], [-9.162, 9.402, 13.239], [-13.806, 9.384, 13.093], [-3.473, 4.956, 13.058], [-8.08, 4.933, 13.218], [-19.699, 13.797, 13.157], [1.127, 4.965, 13.139], [-17.386, 14.286, 14.435], [-11.523, 10.007, 14.371], [-16.149, 9.886, 14.245], [-5.779, 5.437, 14.351], [-6.947, 9.996, 14.678], [-0.003, 1.172, 14.464], [-1.218, 5.518, 14.427], [-17.37, 16.65, 14.548], [-11.518, 12.321, 14.412], [-16.114, 12.181, 14.563], [-5.709, 7.823, 14.673], [-10.269, 7.876, 14.494], [-0.004, 3.467, 14.547], [-4.58, 3.414, 14.32], [-18.452, 11.698, 14.879], [-9.275, 11.861, 14.899], [-13.78, 11.706, 14.892], [-3.492, 7.178, 14.821], [-7.969, 7.271, 14.931], [-19.723, 16.253, 14.946], [-2.406, 3.011, 14.779], [-8.109, 11.228, 17.126], [-24.171, 24.159, 16.726], [-16.289, 18.219, 15.968], [-13.852, 12.09, 17.397], [-21.135, 18.389, 16.038], [-5.543, 11.052, 17.226], [-23.295, 20.898, 16.506], [-11.791, 18.189, 15.948], [-11.331, 11.762, 16.606], [-18.778, 18.083, 17.051], [-7.036, 8.734, 17.052], [-21.507, 23.044, 16.67], [-14.062, 17.14, 17.081], [-9.62, 13.996, 16.618], [-20.382, 15.922, 17.37], [-9.927, 9.17, 16.634], [-26.094, 22.135, 16.835], [-17.328, 15.645, 16.998], [-12.544, 14.62, 17.016], [-19.724, 20.841, 17.026], [-11.295, 10.232, 19.148], [-5.378, 9.367, 19.381], [-19.069, 16.424, 19.505], [-13.578, 15.554, 19.446], [-21.572, 21.722, 19.24], [-8.32, 9.752, 19.341], [-24.388, 22.174, 19.236], [-16.306, 16.051, 19.55], [-10.77, 15.039, 19.475], [-22.007, 16.893, 19.48], [-6.673, 12.052, 19.379], [-26.102, 20.015, 19.274], [-18.053, 13.883, 19.401], [-12.404, 12.902, 19.419], [-20.377, 19.067, 19.275], [-9.581, 12.424, 19.334], [-6.982, 7.098, 19.397], [-17.506, 18.669, 19.479], [-15.296, 13.361, 19.333], [-23.253, 19.5, 19.305], [-8.36, 8.181, 21.768], [-24.644, 20.556, 21.768], [-16.502, 14.368, 21.768], [-10.752, 13.484, 21.768], [-18.894, 19.672, 21.768], [-7.876, 13.042, 21.768], [-27.52, 20.998, 21.768], [-19.377, 14.81, 21.768], [-13.627, 13.926, 21.768], [-21.769, 20.114, 21.768], [-9.556, 10.832, 21.768], [-25.84, 23.207, 21.768], [-17.698, 17.02, 21.768], [-11.948, 16.136, 21.768], [-23.448, 17.904, 21.768], [-6.68, 10.391, 21.768], [-22.965, 22.765, 21.768], [-14.823, 16.578, 21.768], [-12.431, 11.274, 21.768], [-20.573, 17.462, 21.768], [-8.037, 11.422, 24.123], [-24.322, 23.797, 24.123], [-16.18, 17.609, 24.123], [-13.788, 12.306, 24.123], [-21.93, 18.493, 24.123], [-5.162, 10.98, 24.123], [-24.806, 18.935, 24.123], [-13.305, 17.167, 24.123], [-10.913, 11.864, 24.123], [-19.055, 18.051, 24.123], [-6.841, 8.77, 24.123], [-23.126, 21.145, 24.123], [-14.984, 14.958, 24.123], [-9.233, 14.074, 24.123], [-20.734, 15.841, 24.123], [-9.717, 9.212, 24.123], [-26.002, 21.587, 24.123], [-17.859, 15.399, 24.123], [-12.109, 14.516, 24.123], [-20.251, 20.703, 24.123]]}, "structure_relaxed_by_DFT": {"cell_angstrom": [[3.358, 4.42, 0.0], [-22.035, 13.259, 0.0], [0.0, 0.0, 29.623]], "elements": ["W", "W", "W", "W", "W", "W", "W", "B", "B", "B", "B", "B", "B", "B", "W", "W", "W", "W", "W", "W", "W", "W", "W", "W", "W", "W", "W", "W", "B", "B", "B", "B", "B", "B", "B", "W", "W", "W", "W", "W", "W", "W", "W", "W", "W", "W", "W", "W", "W", "B", "B", "B", "B", "B", "B", "B", "W", "W", "W", "W", "W", "W", "W", "W", "W", "W", "W", "W", "W", "W", "B", "B", "B", "B", "B", "B", "B", "W", "W", "W", "W", "W", "W", "W", "W", "W", "W", "W", "W", "W", "W", "B", "B", "B", "B", "B", "B", "B", "W", "W", "W", "W", "W", "W", "W", "W", "W", "W", "W", "W", "W", "W", "B", "B", "B", "B", "B", "B", "B", "W", "W", "W", "W", "W", "W", "W", "Al", "Al", "Al", "Al", "Al", "Al", "Al", "Al", "Al", "Al", "Al", "Al", "Al", "Al", "Al", "Sc", "Sc", "Sc", "Sc", "Sc", "Al", "Al", "Al", "Al", "Al", "Al", "Al", "Al", "Al", "Al", "Al", "Al", "Al", "Al", "Al", "Sc", "Sc", "Sc", "Sc", "Sc", "Al", "Al", "Al", "Al", "Al", "Al", "Al", "Al", "Al", "Al", "Al", "Al", "Al", "Al", "Al", "Sc", "Sc", "Sc", "Sc", "Sc", "Al", "Al", "Al", "Al", "Al", "Al", "Al", "Al", "Al", "Al", "Al", "Al", "Al", "Al", "Al", "Sc", "Sc", "Sc", "Sc", "Sc"], "positions_angstrom": [[-18.3, 12.673, 5.5], [-12.484, 8.253, 5.5], [-13.713, 12.673, 5.5], [-3.309, 8.253, 5.5], [-7.897, 8.253, 5.5], [2.507, 3.834, 5.5], [-2.08, 3.834, 5.5], [-17.158, 16.54, 5.567], [-11.342, 12.121, 5.567], [-15.929, 12.121, 5.567], [-5.526, 7.701, 5.567], [-10.113, 7.701, 5.567], [0.29, 3.282, 5.567], [-4.297, 3.282, 5.567], [-16.079, 14.427, 5.92], [-10.263, 10.007, 5.92], [-14.85, 10.007, 5.92], [-4.447, 5.588, 5.92], [-9.034, 5.588, 5.92], [-20.666, 14.427, 5.92], [0.141, 5.588, 5.92], [-17.131, 10.713, 7.037], [-7.956, 10.713, 7.037], [-12.544, 10.713, 7.037], [-2.14, 6.293, 7.037], [-6.728, 6.293, 7.037], [-18.36, 15.132, 7.037], [-0.912, 1.873, 7.037], [-18.413, 17.501, 7.468], [-12.597, 13.082, 7.468], [-17.184, 13.082, 7.468], [-6.781, 8.662, 7.468], [-11.368, 8.662, 7.468], [-0.965, 4.243, 7.468], [-5.552, 4.243, 7.468], [-19.466, 12.485, 7.722], [-10.292, 12.485, 7.722], [-14.879, 12.485, 7.722], [-4.476, 8.066, 7.722], [-9.063, 8.066, 7.722], [1.34, 3.646, 7.722], [-3.247, 3.646, 7.722], [-16.095, 14.541, 8.917], [-10.279, 10.122, 8.917], [-14.866, 10.122, 8.917], [-4.463, 5.702, 8.917], [-9.05, 5.702, 8.917], [-20.682, 14.541, 8.917], [0.125, 5.702, 8.917], [-13.803, 13.975, 9.205], [-7.987, 9.555, 9.205], [-12.574, 9.555, 9.205], [-2.171, 5.136, 9.205], [-6.758, 5.136, 9.205], [-18.39, 13.975, 9.205], [-0.942, 0.716, 9.205], [-17.238, 11.915, 9.494], [-11.422, 7.495, 9.494], [-12.65, 11.915, 9.494], [-2.247, 7.495, 9.494], [-6.834, 7.495, 9.494], [-18.466, 16.334, 9.494], [-1.018, 3.076, 9.494], [-19.538, 12.528, 10.761], [-10.346, 12.518, 10.74], [-14.952, 12.524, 10.738], [-4.561, 8.13, 10.749], [-9.12, 8.111, 10.78], [1.272, 3.688, 10.745], [-3.321, 3.686, 10.713], [-14.994, 14.865, 10.972], [-9.148, 10.442, 10.993], [-13.75, 10.43, 10.943], [-3.373, 6.016, 10.927], [-7.948, 6.041, 11.006], [-19.585, 14.873, 10.986], [-2.132, 1.604, 10.962], [-17.306, 14.364, 11.332], [-11.447, 9.925, 11.308], [-16.071, 9.934, 11.316], [-5.694, 5.523, 11.306], [-6.875, 9.935, 11.355], [0.149, 1.087, 11.326], [-1.088, 5.508, 11.302], [-17.348, 11.971, 12.502], [-11.493, 7.556, 12.52], [-12.732, 11.952, 12.433], [-2.386, 7.548, 12.411], [-6.943, 7.565, 12.546], [-18.584, 16.396, 12.529], [-1.114, 3.14, 12.456], [-16.338, 15.873, 12.935], [-10.462, 11.479, 12.897], [-15.068, 11.454, 12.901], [-4.714, 7.023, 12.872], [-9.278, 7.04, 12.998], [1.118, 2.627, 12.935], [-3.495, 2.595, 12.829], [-15.094, 13.784, 13.1], [-9.188, 9.422, 13.183], [-13.81, 9.406, 13.074], [-3.466, 4.978, 13.046], [-8.064, 4.956, 13.173], [-19.701, 13.825, 13.125], [1.13, 4.989, 13.097], [-17.398, 14.302, 14.414], [-11.53, 9.989, 14.34], [-16.155, 9.895, 14.258], [-5.761, 5.45, 14.322], [-6.949, 9.994, 14.608], [-0.005, 1.199, 14.449], [-1.219, 5.502, 14.411], [-17.376, 16.665, 14.52], [-11.528, 12.303, 14.36], [-16.125, 12.195, 14.518], [-5.702, 7.819, 14.617], [-10.284, 7.881, 14.451], [-0.009, 3.485, 14.526], [-4.568, 3.402, 14.306], [-18.463, 11.729, 14.855], [-9.261, 11.88, 14.892], [-13.798, 11.755, 14.852], [-3.485, 7.247, 14.789], [-7.976, 7.317, 14.907], [-19.7, 16.268, 14.906], [-2.381, 3.034, 14.737], [-8.12, 11.213, 17.106], [-24.164, 24.139, 16.709], [-16.319, 18.227, 15.943], [-13.841, 12.095, 17.375], [-21.151, 18.412, 16.004], [-5.551, 11.006, 17.168], [-23.196, 20.89, 16.521], [-11.838, 18.209, 15.973], [-11.331, 11.764, 16.576], [-18.823, 18.08, 17.032], [-7.036, 8.755, 17.023], [-21.512, 23.146, 16.68], [-14.138, 17.129, 17.109], [-9.66, 14.025, 16.56], [-20.446, 15.916, 17.305], [-9.946, 9.149, 16.63], [-26.043, 22.074, 16.898], [-17.401, 15.66, 16.978], [-12.59, 14.668, 17.002], [-19.819, 20.877, 17.024], [-11.305, 10.249, 19.158], [-5.421, 9.38, 19.375], [-19.132, 16.441, 19.476], [-13.607, 15.572, 19.453], [-21.624, 21.728, 19.235], [-8.339, 9.765, 19.324], [-24.431, 22.188, 19.3], [-16.344, 16.048, 19.524], [-10.791, 15.064, 19.46], [-22.063, 16.884, 19.472], [-6.697, 12.045, 19.339], [-26.16, 20.029, 19.276], [-18.077, 13.902, 19.401], [-12.426, 12.931, 19.416], [-20.428, 19.058, 19.247], [-9.61, 12.448, 19.259], [-7.023, 7.103, 19.329], [-17.534, 18.668, 19.422], [-15.313, 13.363, 19.291], [-23.309, 19.506, 19.287], [-8.398, 8.195, 21.745], [-24.683, 20.57, 21.745], [-16.54, 14.382, 21.745], [-10.79, 13.499, 21.745], [-18.932, 19.686, 21.745], [-7.915, 13.057, 21.745], [-27.558, 21.012, 21.745], [-19.416, 14.824, 21.745], [-13.665, 13.94, 21.745], [-21.808, 20.128, 21.745], [-9.594, 10.847, 21.745], [-25.879, 23.222, 21.745], [-17.736, 17.034, 21.745], [-11.986, 16.15, 21.745], [-23.487, 17.918, 21.745], [-6.719, 10.405, 21.745], [-23.004, 22.78, 21.745], [-14.861, 16.592, 21.745], [-12.469, 11.289, 21.745], [-20.612, 17.476, 21.745], [-8.076, 11.436, 24.1], [-24.361, 23.811, 24.1], [-16.218, 17.624, 24.1], [-13.826, 12.32, 24.1], [-21.969, 18.507, 24.1], [-5.2, 10.994, 24.1], [-24.844, 18.949, 24.1], [-13.343, 17.182, 24.1], [-10.951, 11.878, 24.1], [-19.093, 18.066, 24.1], [-6.88, 8.784, 24.1], [-23.165, 21.159, 24.1], [-15.022, 14.972, 24.1], [-9.272, 14.088, 24.1], [-20.773, 15.856, 24.1], [-9.755, 9.226, 24.1], [-26.04, 21.601, 24.1], [-17.897, 15.414, 24.1], [-12.147, 14.53, 24.1], [-20.289, 20.717, 24.1]]}, "work_of_adhesion_is_capped": "The calculated work to part is larger than the metal's own work of cohesion, so the work of adhesion is the latter. The work to part is the interface's, and a margin of under about 0.1 J/m² doesn't settle which would break first.", "notes_on_the_results": {"warnings": ["The first layer's atoms have moved sideways against one another by 1.0 Å in rms, so that layer has turned or rearranged under the rest of the film, and the results are for that structure. In PET-MAD this placing takes 3.39 J/m² to part, against a median of 3.28 for all 16."]}, "run_times": ["search of a film's placings with PET-MAD (206 atoms): 372 s on 16 vCPUs (AMD EPYC).", "r²SCAN+rVV10 relaxation of a slab, 5 runs (80 to 206 atoms): 73 to 940 s each on 16 vCPUs (AMD EPYC)."]}